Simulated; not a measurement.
{"formula": "BaAuF4", "space_group": "I4/mcm", "property": "dielectric response", "method": {"name": "r²SCAN finite displacements for the vibrations and the Born charges, by forces and Berry phases, and HSE06 perturbation theory for the electronic permittivity, at 0 K, in its magnetic order", "program": "dft", "known_error": "In our tests of this method on magnetic insulators in which HSE06 gave a value, most of them with a U, the electronic permittivity was typically 5% from the measured one (12 crystals, whose mean errors reached 10%), and the static one typically 7% (15, many measured at room temperature, whose mean errors reached 21%), but no tested crystal had a moment on a 4d or 5d metal."}, "notes": ["Perturbation theory here doesn't take r²SCAN with spin, so the electronic permittivity is HSE06's, on the same structure.", "The indices and the reflectance, at normal incidence, hold well below the gap and above the vibrations, and the polarisability is by Clausius and Mossotti's relation. A single permittivity is a mean over directions, and the single index and the reflectance follow from the mean electronic permittivity. The principal indices are listed lowest first, and the birefringence is their spread.", "Tensors have x along a and y in the plane of a and b, and a Born tensor is that of the atom at its site's listed position, with a row for each direction of the field.", "The listed frequencies are harmonic, at Γ and transverse, with each degenerate set given once. Stability away from Γ wasn't calculated.", "The values leave out spin–orbit coupling.", "The remaining notes are on the crystal's structure and ground state.", "With spin–orbit coupling a gap in r²SCAN is usually too narrow, so it needn't be nearer the real one than the gap without.", "r²SCAN can choose the wrong magnetic order, or give one to a crystal that really has none."], "caution": "Some of these results are doubtful; see the notes after them.", "structure": {"cell": {"a": 6.178, "c": 11.395}, "sites": [["Ba", "4a", 0, 0, 0.25], ["Au", "4d", 0, 0.5, 0], ["F", "16l", 0.1732, 0.6732, 0.1288]], "relaxed_in": "r²SCAN", "starting_structure": "a calculated one from the Alexandria database"}, "values": {"static_permittivity": 6.58, "electronic_permittivity": 2.52, "ionic_permittivity": 4.06, "refractive_index": 1.59, "principal_refractive_indices": [1.569, 1.569, 1.619], "birefringence": 0.05, "reflectance_below_the_gap": 0.051, "electronic_polarisability_Å3_per_formula_unit": 8.71, "static_permittivity_tensor": [[6.52, 0, 0], [0, 6.52, 0], [0, 0, 6.7]], "electronic_permittivity_tensor": [[2.46, 0, 0], [0, 2.46, 0], [0, 0, 2.62]], "born_charges_e": [{"site": "Ba", "mean": 2.78, "tensor": [[2.79, 0, 0], [0, 2.79, 0], [0, 0, 2.76]]}, {"site": "Au", "mean": 2.0, "tensor": [[1.74, 0.87, 0], [0.87, 1.74, 0], [0, 0, 2.51]]}, {"site": "F", "mean": -1.19, "tensor": [[-1.13, -0.11, -0.42], [-0.11, -1.13, -0.42], [-0.41, -0.41, -1.32]]}], "infrared_active_frequencies_cm-1": [65, 93, 128, 139, 167, 236, 384, 392], "permittivity_that_each_adds": [0.53, 0.69, 0.27, 0.67, 0.34, 0.79, 0.42, 0.35], "other_optical_frequencies_cm-1": [67, 68, 72, 133, 139, 158, 180, 182, 197, 205, 208, 264, 280, 385, 458, 459], "highest_polar_longitudinal_frequency_cm-1": 475}, "ground_state": {"method": "r²SCAN", "program": "dft", "energy_above_hull_meV_per_atom": 71, "magnetic_order": "antiferromagnetic"}, "notes_on_the_results": {"notes": ["Of the 4.06 that the ions add to the mean permittivity, 0.79 comes from the vibration at 236 cm⁻¹ (kinetic energy 88% F), 0.69 from that at 93 cm⁻¹ (56% Ba and 38% Au) and 0.67 from that at 139 cm⁻¹ (87% F and 12% Ba). The lowest vibration that adds 0.1 or more is at 65 cm⁻¹ (82% Au and 17% F), and adds 0.53. The polar vibrations' mean frequency, weighted by what each adds and taken over inverse squares, is 119 cm⁻¹.", "The lowest optical vibration's kinetic energy is 82% Au and 17% F, and the highest one's 100% F.", "Where the gap without exact exchange is narrow or closed, as it is here, HSE06's electronic permittivity can be far off.", "The structure's symmetry forbids piezoelectricity.", "For comparison, the crystal was relaxed again and calculated wholly in PBEsol, with a U of 2.5 eV on Au. Its volume there is 1.6% smaller. Its gap on the k-mesh is then 1.47 eV. That gives a mean electronic permittivity of 2.87 and a static one of 7.18, with the lowest vibration at 62 cm⁻¹. That relaxation, and any run in PBEsol with phonons or Berry phases, count in this record's times, but not in its values.", "The remaining notes are on the crystal's structure and ground state.", "Without a U, the gap in r²SCAN of a compound with moments on an open d shell can be several times too narrow."]}, "run_times": {"this_property": ["r²SCAN finite-difference Γ-point phonons with their ground state (24 atoms, 36 k-points, spin-polarised): 2.5 min on 16 vCPUs (Intel Xeon).", "r²SCAN single point with Berry-phase polarisation, 9 runs (24 atoms, 75 k-points, spin-polarised): 9 to 53 s each on 16 vCPUs (Intel Xeon), summing to 5.2 min.", "HSE06 single point (24 atoms, 18 k-points, spin-polarised): 53 s on 16 vCPUs (Intel Xeon).", "HSE06 DFPT permittivity and Born charges with their ground state (24 atoms, 18 k-points, further k-points of its own for the field's response, spin-polarised): 3.8 min on 32 vCPUs (Intel Xeon).", "PBEsol+U single point, 5 runs (24 atoms, spin-polarised): from 9 s (18 k-points, light settings) to 27 s (100 k-points) on 4 vCPUs (Intel Xeon), summing to 98 s.", "PBEsol+U search for the lowest filling of the orbitals, 2 runs (24 atoms, 8 k-points, spin-polarised, light settings): 18 to 23 s each on 4 vCPUs (Intel Xeon).", "PBEsol+U relaxation (24 atoms, 32 k-points, spin-polarised, 5 steps): 14 s on 16 vCPUs (Intel Xeon).", "PBEsol+U single point with band energies, 2 runs (24 atoms, 100 k-points, spin-polarised): 16 s (bands at 17 k-points) and 19 s (bands at 25 k-points) on 16 vCPUs (Intel Xeon).", "PBEsol+U DFPT Γ-point phonons, permittivity and Born charges with their ground state (24 atoms, 36 k-points, further k-points of its own for the field's response, spin-polarised): 1.8 min on 16 vCPUs (Intel Xeon).", "Together these used 5.2 vCPU-hours."]}}